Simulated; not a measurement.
{"material": "amorphous Al₅₄Ba₂₅Si₁₆B₅ oxide", "nominal_atomic_percent": {"Al": 22.0, "B": 2.04, "Ba": 10.18, "O": 59.27, "Si": 6.52}, "how_its_cells_were_made": "The learned potential PET-MAD-S 1.6 cooled 6 melts of about 100 atoms (starting temperature 3800 to 4500 K) at 100 to 120 K/ps, with its pressure corrected to DFT's, to 45% of their starting temperature, and then to 300 K in a few ps. VASP, in r²SCAN+rVV10 without spin, then relaxed each glass's atoms and volume at 0 K. Springs kept the hot anions from pairing. So fast a quench leaves more disorder than a real glass has, and the composition may really crystallise or unmix.", "cell": "Number 2 of 6. One cell's values scatter about the glass's.", "atoms_in_the_cell": {"Al": 22, "B": 2, "Ba": 10, "O": 58, "Si": 6}, "structure": {"method": "A learned potential's quench, last relaxed in r²SCAN+rVV10 by our DFT code.", "cubic_cell_side_angstrom": 11.31, "positions_angstrom": {"Al": [[4.82, 6.38, 0.86], [2.55, 3.39, 8.44], [3.39, 3.69, 0.68], [6.82, 9.34, 4.39], [7.86, 11.12, 2.71], [2.94, 5.96, 9.81], [3.96, 11.28, 7.22], [5.18, 10.11, 9.1], [5.81, 3.83, 5.22], [5.15, 4.71, 8.38], [5.94, 4.19, 2.2], [2.89, 4.19, 5.29], [7.43, 5.46, 10.8], [1.1, 9.02, 3.06], [2.93, 5.51, 3.1], [11.0, 6.5, 3.23], [1.13, 0.95, 7.67], [0.83, 3.51, 2.52], [7.72, 10.14, 7.46], [4.09, 8.49, 3.04], [1.16, 6.95, 0.73], [4.79, 1.87, 9.98]], "B": [[4.7, 9.11, 0.41], [6.75, 1.63, 0.71]], "Ba": [[2.79, 1.1, 4.2], [0.02, 2.59, 10.73], [10.07, 9.65, 5.26], [6.95, 7.07, 7.72], [8.79, 3.11, 3.57], [8.53, 8.87, 0.13], [2.72, 7.95, 6.31], [1.69, 10.18, 10.9], [7.65, 2.71, 8.21], [10.82, 6.42, 8.9]], "O": [[3.2, 5.86, 4.83], [3.83, 5.26, 11.18], [2.39, 3.54, 6.76], [2.35, 0.24, 6.65], [0.08, 7.97, 4.04], [5.93, 4.61, 6.81], [7.26, 0.42, 1.19], [8.15, 6.89, 10.09], [4.33, 3.22, 8.85], [9.72, 6.55, 1.99], [6.83, 9.64, 8.87], [0.32, 1.91, 3.06], [4.24, 9.52, 1.62], [4.9, 0.47, 5.83], [10.68, 8.95, 9.9], [10.11, 3.3, 8.59], [9.19, 6.41, 6.64], [1.73, 3.51, 1.06], [2.64, 9.05, 3.84], [6.58, 4.5, 3.77], [7.92, 9.4, 3.0], [1.91, 3.96, 3.8], [4.23, 9.61, 7.7], [6.84, 2.37, 5.4], [5.34, 7.91, 0.19], [9.4, 10.07, 7.81], [0.03, 4.78, 6.75], [4.45, 9.94, 10.65], [7.34, 0.42, 6.88], [11.3, 1.87, 6.66], [1.29, 6.07, 2.37], [10.58, 4.07, 1.91], [11.13, 0.37, 0.9], [5.32, 8.58, 4.24], [8.84, 4.6, 0.13], [0.48, 10.66, 3.32], [3.85, 2.16, 0.06], [6.56, 4.77, 9.43], [3.89, 6.86, 2.3], [10.32, 5.36, 4.35], [0.28, 8.68, 7.38], [1.8, 1.91, 8.95], [6.62, 2.66, 1.62], [7.52, 9.16, 5.99], [11.21, 5.87, 0.05], [2.12, 7.28, 10.6], [4.26, 3.19, 4.85], [0.9, 8.55, 1.4], [6.45, 1.75, 10.66], [9.43, 0.5, 3.05], [4.74, 0.55, 8.77], [0.36, 11.04, 8.67], [6.34, 5.46, 0.97], [6.86, 11.28, 4.23], [1.83, 4.71, 9.33], [4.13, 6.14, 8.5], [4.15, 4.3, 2.19], [9.34, 3.68, 6.11]], "Si": [[9.98, 5.26, 5.9], [10.68, 3.28, 7.1], [10.01, 5.31, 0.99], [10.85, 9.64, 8.45], [10.99, 0.52, 2.48], [6.45, 0.84, 5.58]]}}, "density": {"method": "The volume that VASP's r²SCAN+rVV10 gave after the learned potential's quench.", "known_error": "It was 4% from the measured density (root mean square) in 45 oxide glasses and dense films.", "g_per_cm3": 3.54}, "thermal_conductivity": {"method": "Calculated by the harmonic theory of Allen and Feldman, in r²SCAN+rVV10 without spin, by our plane-wave PAW DFT code. That relaxed the cell's atoms again at its volume, to 0.003 eV/Å, and found its force constants by perturbation theory, at 500 eV and Γ. They were interpolated to 4×4×4 wavevectors, with the long-ranged forces of the Born charges. A mode's diffusivity sums its couplings to the others by the heat flux, and we gave that sum's delta function a Gaussian's standard deviation of 1.3 meV, which is four spacings of the lower half of the modes. The modes have Bose–Einstein statistics, and the structure is frozen at every temperature. Anharmonicity, the long free paths of sound waves, any electrons' heat and a film's interfaces are left out.", "known_error": "It usually reads low, and it failed its check on films. For about 55 bulk oxide glasses at room temperature, it gave a median 0.8 of the measured value, and 0.65 to 1.1 for eight in ten. About a quarter of those were measured as diffusivities, which we multiplied by our own heat capacities. For 19 oxide and nitride films the median was 0.8 too, but that range was 0.5 to 1.6, and it predicted the changes between one laboratory's films no better than assuming none. In–Zn and In–Ga–Zn oxides read 0.45 to 0.75, and no oxide of Hf or Zr could be checked. Other temperatures are nearly unchecked, and the cold values can be much lower still, as Si₃N₄'s was at 100 K.", "cautions": ["Some of these results are doubtful; see the notes after them."], "at_300_k_w_per_m_k": 0.681, "along_x_y_and_z_at_300_k_w_per_m_k": [0.699, 0.604, 0.74], "by_temperature_w_per_m_k": {"100 K": 0.345, "150 K": 0.475, "200 K": 0.567, "250 K": 0.633, "300 K": 0.681, "400 K": 0.744, "500 K": 0.781, "600 K": 0.804}, "notes_on_the_results": {"cautions": ["In this cell, some interpolated modes away from Γ are imaginary, and are left out."]}}, "dielectric_response": {"method": "Perturbation theory in r²SCAN+rVV10 by our DFT code, on a shifted 2×2×2 mesh, with the ions' part from the harmonic modes at Γ. One soft mode can dominate that part in a cell.", "known_error": "These weren't themselves checked against measurements. In 356 oxide cells both constants were a median 2% above those of a method in VASP, whose static constant erred by about 25% against measured oxides. That one was 1.6 to 1.8 times too high for five of nine films with much La or Zr, and only 0.4 to 0.6 of the four highest measured constants, those of Nb₂O₅, SrTa₂O₆, LaLuO₃ and a bismuth borate.", "electronic_dielectric_constant": 2.67, "static_dielectric_constant": 10.6, "mean_born_charges_e": {"Al": 2.57, "B": 2.17, "Ba": 2.61, "O": -1.8, "Si": 2.92}}, "run_times": ["r²SCAN+rVV10 relaxation, perturbation theory with a field and Allen–Feldman sums in our DFT code (98 atoms): 394 s on 16 vCPUs (AMD EPYC)."]}